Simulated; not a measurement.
{"material": "amorphous Ti₆₂Ba₁₉Si₁₂Bi₇ oxide", "nominal_atomic_percent": {"Ba": 6.85, "Bi": 2.52, "O": 63.96, "Si": 4.32, "Ti": 22.34}, "how_its_cells_were_made": "The learned potential PET-MAD-S 1.6 cooled 6 melts of about 99 atoms (starting temperature 3100 to 3600 K) at 69 to 79 K/ps, with its pressure corrected to DFT's, to 45% of their starting temperature, and then to 300 K in a few ps. VASP, in r²SCAN+rVV10 without spin, then relaxed each glass's atoms and volume at 0 K. Springs kept the hot anions from pairing. So fast a quench leaves more disorder than a real glass has, and the composition may really crystallise or unmix.", "cell": "Number 3 of 6. One cell's values scatter about the glass's.", "atoms_in_the_cell": {"Ba": 6, "Bi": 4, "O": 64, "Si": 4, "Ti": 22}, "structure": {"method": "A learned potential's quench, last relaxed in r²SCAN+rVV10 by our DFT code.", "cubic_cell_side_angstrom": 11.028, "positions_angstrom": {"Ba": [[1.24, 6.12, 8.51], [3.38, 2.42, 8.79], [10.58, 2.47, 10.22], [5.11, 9.46, 2.5], [8.41, 8.29, 7.13], [8.73, 8.96, 0.23]], "Bi": [[6.89, 1.85, 7.85], [1.12, 3.08, 2.93], [5.14, 7.62, 9.72], [5.88, 3.15, 4.03]], "O": [[1.7, 0.86, 4.14], [4.58, 7.56, 4.17], [4.42, 5.74, 1.91], [4.31, 9.43, 10.72], [8.58, 0.06, 6.85], [10.77, 10.28, 8.0], [2.8, 10.55, 2.23], [2.38, 6.7, 5.09], [1.09, 4.81, 0.31], [6.41, 9.9, 6.01], [5.96, 1.73, 9.88], [5.62, 1.39, 2.37], [2.64, 7.7, 1.9], [6.29, 5.45, 9.21], [0.94, 3.48, 8.07], [8.75, 6.69, 5.14], [4.17, 8.78, 6.82], [0.44, 1.56, 6.3], [0.22, 7.48, 6.74], [6.58, 1.66, 5.45], [4.12, 4.98, 4.55], [3.47, 5.54, 7.14], [2.34, 11.01, 7.31], [9.17, 0.08, 1.77], [8.88, 8.49, 2.88], [2.08, 8.6, 9.21], [7.77, 2.7, 2.97], [10.06, 5.17, 10.05], [4.19, 0.07, 5.44], [9.79, 5.98, 1.59], [1.07, 4.11, 5.49], [0.04, 7.11, 3.79], [3.52, 3.71, 0.04], [2.06, 5.14, 2.62], [3.87, 0.97, 0.17], [5.06, 0.11, 8.0], [9.75, 3.55, 6.49], [7.07, 4.35, 5.54], [9.37, 0.6, 4.59], [6.63, 9.46, 9.39], [7.35, 10.68, 3.45], [3.33, 2.77, 2.66], [8.49, 7.24, 9.48], [5.53, 3.42, 7.5], [0.29, 10.07, 2.81], [6.22, 7.31, 0.51], [1.2, 1.68, 1.21], [7.32, 5.69, 2.73], [8.2, 5.5, 7.5], [3.19, 2.64, 6.06], [5.81, 3.69, 1.07], [8.13, 2.08, 0.5], [2.06, 9.36, 4.62], [8.06, 3.35, 9.14], [7.8, 4.84, 0.31], [1.59, 0.72, 9.76], [1.15, 9.78, 0.26], [3.16, 6.58, 10.56], [10.41, 9.49, 5.28], [5.82, 6.68, 6.65], [10.24, 3.37, 1.64], [9.45, 4.68, 3.85], [0.36, 7.27, 11.01], [6.68, 10.78, 0.65]], "Si": [[1.73, 10.39, 3.43], [10.81, 5.78, 0.34], [0.3, 3.18, 6.62], [4.92, 10.23, 6.63]], "Ti": [[3.17, 6.5, 3.25], [2.14, 0.34, 0.58], [8.77, 4.87, 5.61], [7.48, 0.93, 1.91], [6.32, 5.09, 7.35], [5.57, 10.68, 10.14], [10.3, 0.02, 6.26], [0.79, 7.99, 5.19], [9.58, 10.21, 3.31], [8.27, 5.53, 9.44], [7.52, 0.19, 5.19], [7.01, 3.11, 10.66], [4.38, 2.38, 1.31], [4.2, 7.18, 5.89], [2.6, 0.94, 5.76], [2.92, 4.53, 5.76], [2.91, 5.19, 0.77], [8.76, 4.11, 2.18], [6.26, 5.64, 1.33], [1.97, 8.2, 0.13], [1.42, 10.25, 8.7], [9.36, 6.77, 3.4]]}}, "density": {"method": "The volume that VASP's r²SCAN+rVV10 gave after the learned potential's quench.", "known_error": "It was 4% from the measured density (root mean square) in 45 oxide glasses and dense films.", "g_per_cm3": 4.77}, "thermal_conductivity": {"method": "Calculated by the harmonic theory of Allen and Feldman, in r²SCAN+rVV10 without spin, by our plane-wave PAW DFT code. That relaxed the cell's atoms again at its volume, to 0.003 eV/Å, and found its force constants by perturbation theory, at 500 eV and Γ. They were interpolated to 4×4×4 wavevectors, with the long-ranged forces of the Born charges. A mode's diffusivity sums its couplings to the others by the heat flux, and we gave that sum's delta function a Gaussian's standard deviation of 1.1 meV, which is four spacings of the lower half of the modes. The modes have Bose–Einstein statistics, and the structure is frozen at every temperature. Anharmonicity, the long free paths of sound waves, any electrons' heat and a film's interfaces are left out.", "known_error": "It usually reads low, and it failed its check on films. For about 55 bulk oxide glasses at room temperature, it gave a median 0.8 of the measured value, and 0.65 to 1.1 for eight in ten. About a quarter of those were measured as diffusivities, which we multiplied by our own heat capacities. For 19 oxide and nitride films the median was 0.8 too, but that range was 0.5 to 1.6, and it predicted the changes between one laboratory's films no better than assuming none. In–Zn and In–Ga–Zn oxides read 0.45 to 0.75, and no oxide of Hf or Zr could be checked. Other temperatures are nearly unchecked, and the cold values can be much lower still, as Si₃N₄'s was at 100 K.", "cautions": ["Some of these results are doubtful; see the notes after them."], "at_300_k_w_per_m_k": 0.833, "along_x_y_and_z_at_300_k_w_per_m_k": [0.77, 0.851, 0.878], "by_temperature_w_per_m_k": {"100 K": 0.418, "150 K": 0.573, "200 K": 0.687, "250 K": 0.771, "300 K": 0.833, "400 K": 0.913, "500 K": 0.959, "600 K": 0.988}, "notes_on_the_results": {"cautions": ["In this cell, some interpolated modes away from Γ are imaginary, and are left out.", "In this cell, halving or doubling the Gaussian changes the value at 100 K by 14%."]}}, "dielectric_response": {"method": "Perturbation theory in r²SCAN+rVV10 by our DFT code, on a shifted 2×2×2 mesh, with the ions' part from the harmonic modes at Γ. One soft mode can dominate that part in a cell.", "known_error": "These weren't themselves checked against measurements. In 356 oxide cells both constants were a median 2% above those of a method in VASP, whose static constant erred by about 25% against measured oxides. That one was 1.6 to 1.8 times too high for five of nine films with much La or Zr, and only 0.4 to 0.6 of the four highest measured constants, those of Nb₂O₅, SrTa₂O₆, LaLuO₃ and a bismuth borate.", "electronic_dielectric_constant": 4.49, "static_dielectric_constant": 24.1, "mean_born_charges_e": {"Ba": 2.89, "Bi": 4.48, "O": -2.41, "Si": 3.86, "Ti": 4.71}}, "run_times": ["r²SCAN+rVV10 relaxation, perturbation theory with a field and Allen–Feldman sums in our DFT code (100 atoms): 598 s on 16 vCPUs (AMD EPYC)."]}